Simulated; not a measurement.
{"material": "amorphous SiO₂/largely crystalline HfO₂ with an oxide layer of 50% Al and 50% Tc", "family": "dipole layers between amorphous silica and largely crystalline hafnia", "design": {"dopant": "Tc", "codopant": "Al", "share": 50}, "added_cations_1e14_per_cm2": {"Al": 3.63, "Tc": 3.63}, "method": "Learned potentials made this structure. NEP89 quenched the two films, and PET-MAD relaxed them, and then, with every mass set to 25 u, melted the middle of the stack at 5000 K, held it at 3200 K for 4.5 ps, cooled it to 1400 K in 9 ps and then to 100 K, and relaxed it. r²SCAN at 500 eV (PAW, Γ point, dipole correction) then relaxed it for up to 12 steps, towards 0.12 eV/Å. Atoms tagged 0 stayed where the potentials put them, and those tagged 2 moved as one body. The undoped stacks' and crystalline oxides' values were calculated beforehand in the DFT code, with the same PAW files. A threshold shift is the vacuum step of a blank, which is the same stack with a layer of HfO₂, less this stack's. In trials with Tc alone, no chain of bonds joined the silica to the hafnia in 8 of 11 cells. The shift of such a cell is that of two separate faces with the oxide between them, and not of a bonded gate stack.", "check_against_measurements": "This method missed its check: for six elements, differences between mean shifts were 0.32 V off, where 0.25 was allowed and predicting no change gives 0.44. That supports a large change's direction, and not its size. The other quantities are unchecked. Measured with Al alone, in other stacks: +40 mV for each 10¹⁴/cm² (Suarez-Segovia et al., IEEE Electron Device Letters), and +0.12 V for 0.56 nm of its oxide (Zheng et al., IEEE Transactions on Electron Devices, 2022). No measured shift was compared for Tc.", "limits": "There is no silicon channel, gate metal or fixed charge, and the layer was put at the interface by hand. The potentials have no explicit long-range electrostatics. PET-MAD's energies favour large dipoles more than r²SCAN's do, so it probably exaggerates differences between layers. The slab's free faces can set its gap. The melt's height is fixed by an assumed volume for each oxide, which the added thickness mostly repeats.", "note": "This is one small glass. Its step scatters from glass to glass by 0.6 to 1.2 V, depending on the layer, so only the mean of many is a prediction. A state's shares are as the DFT code divides it among the atoms, and another division would give other shares.", "zero_of_the_shifts": "The blank only adds HfO₂ to HfO₂, which should shift nothing, yet its vacuum step lies 0.26 ± 0.05 V from that of the stack with no layer, for an unknown cause. So the zero of these shifts is unsure by about that much, and those from the blank were mostly more negative than the measured ones.", "left_out_of_the_mean_because": "the gap was under 0.2 eV", "r2SCAN": {"vacuum_step_hafnia_less_silica_eV": 0.519, "slab_gap_eV": 0.048, "highest_filled_state_shares": {"O": 0.96, "Si": 0.0, "Hf": 0.04, "Al": 0.0, "Tc": 0.0}, "lowest_empty_state_shares": {"O": 0.5, "Si": 0.02, "Hf": 0.0, "Al": 0.0, "Tc": 0.48}, "threshold_shift_V": -1.809, "largest_force_left_eV_per_angstrom": 2.47, "dopants": {"Al": {"effective_coordination_number": 4.31, "oxygen_bond_angstrom": 1.822, "share_of_its_oxygens_on_Si": 0.18, "share_of_its_oxygens_on_Hf": 0.71}, "Tc": {"effective_coordination_number": 3.91, "oxygen_bond_angstrom": 1.714, "share_of_its_oxygens_on_Si": 0.12, "share_of_its_oxygens_on_Hf": 0.38}}, "Si_O_Si_bridges": 45, "oxygens_on_one_Si": 6, "O_O_bonds": 0}, "structure_from_the_learned_potentials": {"cell_angstrom": [10.5, 10.5, 30.0], "elements": "O O O Si O Si Si Si Si O O O Si O O Si O O Si O Si O O Si O Si O Si O Si O O O O O Si O O Si O Si O O O O O O Si O O O O O O O Si O Si Si Si Si O Si O O O O O Si O O O O Hf O Hf Hf O O O O O O O O O Hf Hf O O O Hf O Hf O O O O Hf O Hf O O O Hf O Hf Hf O O O O Hf Hf Hf O Hf Hf O Hf O O O Hf Hf Hf O O O Hf O Hf O O O O O O O O Hf O O O Al O O O O O Tc Tc Al O Al Tc O O O O O O Al O O O O O O O O Tc", "tags": "1010011110010111110000110000100011111101010100100001000111101011010101002212212212222111212111222221221121112122122111121111221212211121211112221111111111111111111111111111", "positions_angstrom": [[2.108, 7.726, 10.599], [8.64, 5.703, 7.396], [2.117, 9.737, 8.934], [5.654, 4.928, 6.586], [6.681, 10.021, 8.696], [5.956, 0.93, 8.997], [10.255, 3.537, 11.12], [2.77, 7.923, 12.109], [1.467, 4.738, 9.032], [6.353, 4.644, 8.033], [8.553, 8.902, 7.278], [9.184, 2.425, 10.675], [1.719, 0.686, 8.377], [7.862, 0.718, 11.848], [7.457, 6.38, 11.807], [9.111, 10.249, 11.324], [4.853, 0.39, 10.111], [0.092, 0.245, 11.674], [2.967, 1.622, 5.808], [2.766, 3.223, 5.497], [8.082, 9.222, 8.775], [2.188, 3.916, 7.866], [7.846, 7.832, 9.6], [1.31, 1.302, 11.454], [8.873, 7.211, 5.249], [7.969, 4.474, 8.243], [9.904, 9.843, 5.237], [2.728, 4.519, 6.45], [3.783, 6.556, 12.264], [0.227, 0.651, 5.778], [0.451, 7.987, 6.618], [4.494, 1.259, 5.314], [7.219, 3.56, 11.93], [9.075, 10.13, 9.681], [8.166, 4.756, 9.795], [2.808, 8.334, 9.22], [1.596, 1.468, 9.826], [6.222, 8.773, 11.404], [8.563, 2.838, 5.855], [0.912, 2.819, 11.941], [8.208, 5.837, 5.825], [6.751, 2.061, 9.829], [2.876, 1.287, 7.402], [3.573, 0.046, 14.797], [8.455, 3.114, 7.469], [5.592, 3.574, 5.721], [9.546, 4.743, 11.94], [9.53, 8.482, 6.064], [0.432, 0.506, 7.393], [6.58, 5.996, 5.778], [1.726, 0.815, 5.116], [1.898, 7.858, 13.414], [4.114, 5.325, 6.712], [0.811, 6.047, 8.404], [7.326, 1.817, 5.44], [7.565, 7.894, 11.208], [3.766, 9.195, 11.942], [2.229, 0.704, 14.152], [4.869, 9.376, 10.761], [1.43, 6.865, 7.152], [7.667, 2.175, 11.148], [1.761, 5.754, 6.001], [8.011, 4.917, 11.4], [0.266, 3.975, 9.672], [8.563, 4.352, 5.169], [7.988, 1.396, 17.35], [5.712, 1.647, 7.553], [4.39, 8.395, 9.549], [5.797, 2.002, 5.982], [8.765, 8.756, 11.901], [2.737, 7.598, 7.783], [9.898, 2.016, 5.474], [8.173, 2.996, 23.071], [9.647, 9.995, 24.456], [3.137, 1.161, 17.505], [9.649, 2.995, 24.456], [1.81, 8.245, 23.352], [7.312, 3.887, 16.625], [0.443, 4.743, 24.823], [2.923, 6.495, 23.068], [9.56, 1.454, 20.832], [5.644, 6.497, 22.874], [8.502, 1.246, 24.884], [3.25, 4.745, 24.882], [8.171, 6.498, 23.072], [1.96, 2.096, 14.975], [5.582, 3.125, 20.713], [0.933, 6.33, 17.431], [0.442, 8.246, 24.826], [0.546, 5.25, 19.183], [5.642, 9.995, 22.875], [2.846, 1.177, 19.587], [1.374, 2.74, 19.138], [0.07, 6.489, 20.756], [0.396, 2.994, 22.868], [5.691, 1.245, 24.831], [2.925, 2.995, 23.067], [8.502, 8.247, 24.884], [4.396, 2.994, 24.458], [9.438, 10.103, 19.159], [7.06, 1.246, 23.36], [3.249, 1.246, 24.881], [2.592, 4.985, 10.192], [1.575, 8.13, 21.194], [7.061, 4.746, 23.358], [7.089, 6.804, 19.196], [5.772, 6.509, 20.673], [8.134, 8.414, 19.565], [0.394, 9.994, 22.869], [3.76, 2.951, 19.826], [0.394, 6.496, 22.869], [8.503, 4.748, 24.883], [7.892, 1.276, 19.596], [7.058, 8.247, 23.361], [1.812, 4.744, 23.352], [1.605, 1.073, 21.224], [2.6, 4.615, 19.358], [0.214, 10.059, 20.791], [1.662, 4.688, 21.222], [4.394, 9.995, 24.459], [4.419, 8.251, 20.412], [4.386, 0.434, 20.446], [6.84, 10.004, 19.48], [1.511, 2.405, 16.853], [1.811, 1.246, 23.352], [9.647, 6.496, 24.455], [1.978, 4.466, 17.264], [5.691, 4.745, 24.828], [5.36, 7.165, 15.203], [4.394, 6.494, 24.458], [5.646, 2.994, 22.874], [0.238, 9.437, 17.52], [9.466, 8.256, 21.068], [6.802, 8.329, 21.276], [3.249, 8.245, 24.88], [9.097, 3.232, 18.869], [0.442, 1.246, 24.823], [6.805, 1.425, 21.293], [0.975, 10.192, 14.344], [6.001, 10.368, 16.136], [0.02, 3.297, 20.701], [2.922, 9.996, 23.068], [8.171, 9.996, 23.071], [5.69, 8.245, 24.833], [3.556, 10.227, 16.504], [2.461, 6.868, 18.753], [10.268, 7.646, 18.698], [0.33, 0.867, 17.197], [6.57, 2.69, 19.135], [9.47, 4.897, 21.16], [8.857, 3.896, 17.237], [3.995, 5.04, 11.326], [2.747, 8.246, 19.847], [9.978, 3.132, 16.17], [5.541, 9.686, 20.872], [7.676, 0.132, 16.204], [5.393, 5.158, 10.431], [6.67, 4.746, 21.263], [4.884, 5.881, 17.545], [2.455, 0.952, 12.523], [4.313, 5.29, 20.206], [8.242, 0.596, 14.7], [1.394, 8.602, 14.944], [8.573, 9.239, 16.824], [4.419, 8.749, 17.28], [2.733, 6.771, 15.981], [0.262, 7.759, 16.056], [9.391, 5.534, 17.167], [1.728, 9.738, 19.254], [4.057, 3.716, 12.327], [2.051, 9.278, 16.562], [4.354, 7.121, 16.542]]}, "structure_after_r2SCAN": {"cell_angstrom": [10.5, 10.5, 30.0], "elements": "O O O Si O Si Si Si Si O O O Si O O Si O O Si O Si O O Si O Si O Si O Si O O O O O Si O O Si O Si O O O O O O Si O O O O O O O Si O Si Si Si Si O Si O O O O O Si O O O O Hf O Hf Hf O O O O O O O O O Hf Hf O O O Hf O Hf O O O O Hf O Hf O O O Hf O Hf Hf O O O O Hf Hf Hf O Hf Hf O Hf O O O Hf Hf Hf O O O Hf O Hf O O O O O O O O Hf O O O Al O O O O O Tc Tc Al O Al Tc O O O O O O Al O O O O O O O O Tc", "tags": "1010011110010111110000110000100011111101010100100001000111101011010101002212212212222111212111222221221121112122122111121111221212211121211112221111111111111111111111111111", "positions_angstrom": [[2.108, 7.693, 10.509], [8.64, 5.703, 7.396], [2.167, 9.76, 8.94], [5.654, 4.928, 6.586], [6.681, 10.021, 8.696], [5.954, 0.926, 8.996], [10.238, 3.538, 11.11], [2.741, 7.914, 12.005], [1.452, 4.726, 9.03], [6.353, 4.644, 8.033], [8.553, 8.902, 7.278], [9.176, 2.43, 10.648], [1.719, 0.686, 8.377], [7.906, 0.717, 11.856], [7.435, 6.38, 11.785], [9.145, 10.243, 11.323], [4.839, 0.384, 10.086], [0.136, 0.239, 11.659], [2.967, 1.622, 5.808], [2.766, 3.223, 5.497], [8.082, 9.222, 8.775], [2.188, 3.916, 7.866], [7.846, 7.832, 9.594], [1.333, 1.32, 11.4], [8.873, 7.211, 5.249], [7.969, 4.474, 8.243], [9.904, 9.843, 5.237], [2.728, 4.519, 6.45], [3.777, 6.544, 12.185], [0.227, 0.651, 5.778], [0.451, 7.987, 6.618], [4.494, 1.259, 5.314], [7.228, 3.549, 11.937], [9.082, 10.129, 9.676], [8.145, 4.754, 9.795], [2.843, 8.348, 9.191], [1.541, 1.51, 9.767], [6.236, 8.79, 11.393], [8.563, 2.838, 5.855], [0.897, 2.816, 11.921], [8.208, 5.837, 5.825], [6.743, 2.045, 9.846], [2.876, 1.287, 7.402], [4.029, 0.22, 14.47], [8.455, 3.114, 7.469], [5.592, 3.574, 5.721], [9.536, 4.746, 11.929], [9.53, 8.482, 6.064], [0.432, 0.506, 7.393], [6.58, 5.996, 5.778], [1.726, 0.815, 5.116], [1.834, 7.85, 13.265], [4.114, 5.325, 6.712], [0.811, 6.047, 8.404], [7.326, 1.817, 5.44], [7.576, 7.898, 11.206], [3.752, 9.169, 11.884], [2.616, 0.815, 13.938], [4.886, 9.373, 10.739], [1.43, 6.865, 7.152], [7.674, 2.164, 11.156], [1.761, 5.754, 6.001], [7.997, 4.915, 11.402], [0.23, 3.99, 9.656], [8.563, 4.352, 5.169], [8.448, 1.178, 17.033], [5.712, 1.647, 7.553], [4.424, 8.389, 9.518], [5.797, 2.002, 5.982], [8.792, 8.747, 11.882], [2.737, 7.598, 7.783], [9.898, 2.016, 5.474], [8.589, 3.105, 22.809], [10.063, 10.104, 24.194], [3.53, 1.301, 17.275], [10.065, 3.104, 24.194], [2.226, 8.354, 23.091], [7.734, 3.76, 16.272], [0.859, 4.852, 24.562], [3.339, 6.604, 22.806], [10.055, 1.572, 20.545], [6.06, 6.606, 22.612], [8.918, 1.355, 24.622], [3.666, 4.854, 24.62], [8.587, 6.607, 22.81], [2.366, 2.222, 14.726], [6.05, 3.042, 20.448], [1.171, 6.462, 17.214], [0.858, 8.355, 24.564], [0.868, 5.35, 18.94], [6.059, 10.104, 22.613], [3.324, 1.398, 19.368], [1.828, 2.861, 18.881], [0.394, 6.639, 20.526], [0.812, 3.103, 22.606], [6.107, 1.354, 24.569], [3.341, 3.104, 22.806], [8.918, 8.356, 24.623], [4.813, 3.103, 24.196], [9.873, 10.205, 18.862], [7.476, 1.355, 23.098], [3.665, 1.355, 24.619], [2.562, 4.91, 10.237], [1.973, 8.215, 20.928], [7.478, 4.855, 23.096], [7.494, 6.861, 18.979], [6.144, 6.64, 20.419], [8.508, 8.501, 19.262], [0.81, 10.103, 22.607], [4.22, 3.218, 19.551], [0.81, 6.605, 22.607], [8.919, 4.857, 24.622], [8.398, 1.354, 19.313], [7.474, 8.356, 23.099], [2.228, 4.852, 23.091], [2.086, 1.161, 20.966], [2.981, 4.824, 19.072], [0.612, 10.192, 20.562], [2.059, 4.807, 20.95], [4.81, 10.104, 24.197], [4.809, 8.541, 20.098], [4.959, 0.839, 20.281], [7.245, 10.157, 19.228], [1.942, 2.555, 16.626], [2.227, 1.355, 23.09], [10.063, 6.605, 24.194], [2.264, 4.62, 16.976], [6.107, 4.854, 24.566], [5.451, 6.802, 14.495], [4.81, 6.603, 24.196], [6.062, 3.103, 22.612], [0.853, 9.64, 17.408], [9.841, 8.418, 20.803], [7.179, 8.458, 21.002], [3.665, 8.354, 24.618], [9.55, 3.268, 18.482], [0.858, 1.355, 24.562], [7.364, 1.512, 21.041], [1.42, 10.261, 14.184], [5.856, 10.726, 16.537], [0.444, 3.463, 20.441], [3.338, 10.104, 22.807], [8.587, 10.105, 22.81], [6.106, 8.354, 24.571], [4.107, 10.414, 16.199], [2.725, 7.067, 18.403], [10.583, 7.737, 18.498], [0.764, 1.009, 16.953], [7.047, 2.713, 18.832], [9.83, 4.993, 20.916], [9.269, 3.976, 16.89], [3.951, 4.974, 11.385], [3.15, 8.317, 19.594], [10.41, 3.23, 15.842], [5.966, 9.881, 20.625], [7.576, -0.117, 16.291], [5.355, 4.976, 10.493], [6.917, 4.808, 20.961], [4.979, 5.648, 16.944], [2.632, 1.049, 12.279], [4.519, 5.784, 19.818], [7.909, -0.171, 14.626], [1.781, 8.679, 14.852], [8.192, 8.943, 16.928], [4.892, 8.468, 16.642], [2.824, 6.947, 15.564], [0.552, 8.115, 16.004], [9.666, 5.658, 16.799], [2.199, 9.873, 19.037], [3.979, 3.726, 12.466], [2.612, 9.446, 16.345], [4.575, 6.928, 15.932]]}, "run_times": ["melt and quench of 2 cells with the learned potential PET-MAD, 64 runs (172 atoms): 3,551 to 6,414 s each on 4 vCPUs (AMD EPYC, Intel Xeon).", "r²SCAN relaxation, 128 runs (172 atoms): 168 to 1,793 s each on 16 vCPUs (AMD EPYC, Intel Xeon).", "HSE06 single point, 2 runs (172 atoms): 1,101 to 1,253 s each on 16 vCPUs (AMD EPYC, Intel Xeon)."]}